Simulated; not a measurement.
{"formula": "MnCu3", "space_group": "Pmmn", "property": "magnetocrystalline anisotropy and orbital moments", "method": {"name": "r²SCAN with spin–orbit coupling, in the projected form, by second variation, summed by tetrahedra", "program": "dft", "known_error": "On 20 ferromagnetic metals in our tests, given their measured structures and orders, it had the measured easy direction for 16 and the anisotropy constant within a factor of two for 10, but another order can reverse its sign. r²SCAN has no unique form for spins that can tilt. On 60 random magnets with small cells, in the DFT code but with smearing, older PAW data and coarser k-meshes, the spin–orbit part in its multicollinear form, which we trust less, differed from the projected form's by a median of 21%, and had the other sign for 6. In the projected form, second variation came within 10% of self-consistent runs for 56 of the 58 of those that had both."}, "notes": ["The anisotropy field is 2K/M, the magnetic hardness is √(K/μ₀M²), and the bound on the energy product is for a coercivity as large as that field.", "The anisotropy is for 0 K, and includes the dipolar energy. We haven't tested the orbital moments against measurements.", "An element's sites are numbered as they come in the structure.", "The remaining notes are on the crystal's structure and ground state.", "r²SCAN can give a metal moments that are too large, or that the real one lacks, and can choose the wrong order."], "caution": "Some of these results are doubtful; see the notes after them.", "values": {"anisotropy_constant_MJ_per_m3": 0.04, "anisotropy_energy_meV_per_magnetic_atom": 0.012, "easy_axis": "b", "hard_axis": "c", "direction_is_clear_of_the_k_point_error": true, "anisotropy_field_T": 0.1, "magnetic_hardness_parameter": 0.23, "bound_on_the_energy_product_kJ_per_m3": 72, "spin_magnetisation_T": 0.98, "orbital_moments_μB": {"spins along b": {"Mn": 0.011, "Cu1": 0.005, "Cu2": 0.006}, "spins along a": {"Mn": 0.012, "Cu1": 0.006, "Cu2": 0.006}}}, "structure": {"origin_choice": 2, "cell": {"a": 4.243, "b": 5.128, "c": 4.502}, "sites": [["Mn", "2a", 0.25, 0.25, 0.1546], ["Cu", "2b", 0.25, 0.75, 0.1704], ["Cu", "4e", 0.25, 0.5017, 0.6588]], "relaxed_in": "r²SCAN", "starting_structure": "a calculated one from the Alexandria database"}, "ground_state": {"method": "r²SCAN", "program": "dft", "energy_above_hull_meV_per_atom": 16, "magnetic_order": "ferromagnetic"}, "notes_on_the_results": {"notes": ["Spin–orbit coupling is added to the collinear state by second variation. In r²SCAN the spin moments within atomic spheres are Mn 3.86, Cu1 0.07, Cu2 0.07 μB.", "The easiest direction is b. Spins along a cost 0.0123 meV per magnetic atom more, and along c, the hardest, 0.0296. The barrier between the first two is K = 0.040 MJ/m³, to within about 0.005 from the k-points and how they are summed.", "In meV per magnetic atom, the energy along a less that along b is made of +0.0084 from spin–orbit coupling in second variation with smearing, −0.0004 from removing the smearing and +0.0043 from the dipolar fields between the atoms (without a sample's shape). Half the change in each element's spin–orbit energy is Mn −0.0165, Cu +0.0244. That splits what two elements cause together equally between them, and would add up to the first part if second order were exact.", "Orbital moments are means over a site's atoms, projected on orthogonalised (Löwdin) atomic orbitals, in second variation, and positive where parallel to the atom's spin.", "The elements' parts nearly cancel, so second variation may be far off a self-consistent result.", "The dipolar part is summed over the spin density of the run without spin–orbit coupling. It leaves out each atom's field on itself, taking an atom to be all the points that lie nearest to it. With touching spheres as the atoms, it would be +0.0044 meV per magnetic atom, in place of +0.0043.", "In its projected form, r²SCAN sees the spin density only along the direction that is being tested, so a tilt of the spins away from that direction has no exchange field.", "The finest k-mesh has 3,456 points. The directions' energies are summed on it by tetrahedra, which have no smearing but converge more slowly with the k-mesh. The density, the spin and orbital moments and the elements' shares have a Gaussian smearing of 0.1 eV. The PAW data and the cutoff, of 528 eV, are the defaults of the DFT code."]}, "run_times": {"this_property": ["r²SCAN single point (8 atoms, 432 k-points, spin-polarised): 42 s on 4 vCPUs (Intel Xeon).", "NumPy and SciPy, dipolar sum over the spin density: 6 s on 4 vCPUs (Intel Xeon).", "r²SCAN single point with force-theorem magnetic anisotropy, continued from the converged state (8 atoms, 432 k-points, 3,456-point k-mesh for the non-self-consistent bands, spin-polarised): 10 min on 4 vCPUs (Intel Xeon).", "Together these used 45 vCPU-minutes."]}}